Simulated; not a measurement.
{"material": "amorphous SiO₂/largely crystalline HfO₂ with an oxide layer of 50% Ho and 50% W", "family": "dipole layers between amorphous silica and largely crystalline hafnia", "design": {"dopant": "W", "codopant": "Ho", "share": 50}, "added_cations_1e14_per_cm2": {"Ho": 3.63, "W": 3.63}, "method": "Learned potentials made this structure. NEP89 quenched the two films, and PET-MAD relaxed them, and then, with every mass set to 25 u, melted the middle of the stack at 5000 K, held it at 3200 K for 4.5 ps, cooled it to 1400 K in 9 ps and then to 100 K, and relaxed it. r²SCAN in our DFT code at 500 eV (PAW, Γ point, dipole correction) then relaxed it for up to 12 steps, towards 0.12 eV/Å. Atoms tagged 0 stayed where the potentials put them, and those tagged 2 moved as one body. The undoped stacks' and crystalline oxides' values were calculated beforehand in our DFT code, with the same PAW files. A threshold shift is the vacuum step of a blank, which is the same stack with a layer of HfO₂, less this stack's. The learned potential is poor for open 4f shells, so it melted Y in place of Ho, and only the DFT relaxation tells the two apart. There Ho is trivalent, with its 4f electrons held in the core, so their levels are left out of the gap.", "check_against_measurements": "This method missed its check: for six elements, differences between mean shifts were 0.32 V off, where 0.25 was allowed and predicting no change gives 0.44. That supports a large change's direction, and not its size. The other quantities are unchecked. No measured shift was compared for Ho. No measured shift was compared for W.", "limits": "There is no silicon channel, gate metal or fixed charge, and the layer was put at the interface by hand. The potentials have no explicit long-range electrostatics. PET-MAD's energies favour large dipoles more than r²SCAN's do, so it probably exaggerates differences between layers. The slab's free faces can set its gap. The melt's height is fixed by an assumed volume for each oxide, which the added thickness mostly repeats.", "note": "This is one small glass. Its step scatters from glass to glass by 0.6 to 1.2 V, depending on the layer, so only the mean of many is a prediction. A state's shares are as our DFT code divides it among the atoms, and another division would give other shares.", "caution": "Some of these results are doubtful; see the notes after them.", "zero_of_the_shifts": "The blank only adds HfO₂ to HfO₂, which should shift nothing, yet its vacuum step lies 0.26 ± 0.05 V from that of the stack with no layer, for an unknown cause. So the zero of these shifts is unsure by about that much, and those from the blank were mostly more negative than the measured ones. This layer's mean shift is negative from the blank and positive from the stack with no layer, so the calculation doesn't show which way it moves a threshold.", "threshold_shift_of_all_cells_V": {"mean": -0.226, "standard_error": 0.082, "cells": 126, "mean_from_the_stack_with_no_layer": 0.037}, "r2SCAN": {"vacuum_step_hafnia_less_silica_eV": -1.785, "slab_gap_eV": 3.55, "highest_filled_state_shares": {"O": 0.95, "Si": 0.03, "Hf": 0.0, "W": 0.0, "Ho": 0.02}, "lowest_empty_state_shares": {"O": 0.41, "Si": 0.0, "Hf": 0.03, "W": 0.53, "Ho": 0.02}, "threshold_shift_V": 0.787, "largest_force_left_eV_per_angstrom": 0.076, "dopants": {"Ho": {"effective_coordination_number": 5.42, "oxygen_bond_angstrom": 2.247, "share_of_its_oxygens_on_Si": 0.35, "share_of_its_oxygens_on_Hf": 0.26}, "W": {"effective_coordination_number": 4.19, "oxygen_bond_angstrom": 1.809, "share_of_its_oxygens_on_Si": 0.0, "share_of_its_oxygens_on_Hf": 0.47}}, "Si_O_Si_bridges": 43, "oxygens_on_one_Si": 10, "O_O_bonds": 0}, "structure_from_the_learned_potentials": {"cell_angstrom": [10.5, 10.5, 30.0], "elements": "O O Si Si Si Si O Si O O O Si O O O O O O O O Si Si Si Si O O O O O O O Si O O O O O O Si O Si O O O Si Si Si Si O O Si Si Si O O O Si O O O O O O Si Si Si O O O O O O Hf O O O Hf O Hf O O Hf Hf O Hf O O O O Hf O Hf Hf O O O O O O O O O O O O O O O O Hf O O Hf Hf O Hf O O O O Hf Hf Hf O Hf Hf Hf Hf O O O O O O Hf O O O O Hf Hf O O Hf O O O W O Ho Ho W O Ho W O O O O O W O O O O O O Ho O O", "tags": "01000011111001110101001001000010001001101101101111101111101100010011000011211122222122212221112211222121211111121222211212121221121122211211212111111111111111111111111111", "positions_angstrom": [[1.488, 1.186, 6.989], [3.522, 1.368, 10.029], [5.208, 3.607, 6.333], [2.001, 6.512, 8.554], [0.108, 1.765, 7.683], [2.524, 10.424, 6.763], [8.683, 1.497, 13.541], [8.365, 3.03, 13.263], [3.527, 3.281, 11.747], [3.304, 0.882, 12.68], [6.846, 3.399, 13.571], [10.142, 4.735, 7.983], [2.964, 9.984, 8.281], [0.573, 9.88, 11.36], [4.576, 9.515, 10.254], [7.81, 5.782, 11.355], [0.076, 7.246, 5.189], [3.894, 6.138, 14.919], [6.92, 10.474, 6.201], [6.997, 6.421, 13.729], [5.449, 0.636, 6.535], [6.545, 5.991, 6.474], [3.931, 4.798, 11.488], [3.738, 6.014, 6.198], [5.057, 3.62, 7.949], [6.75, 3.915, 9.948], [7.717, 6.801, 5.718], [5.443, 2.107, 5.856], [2.614, 6.814, 5.365], [1.752, 9.341, 5.831], [2.256, 7.244, 9.944], [5.653, 4.68, 9.012], [9.348, 0.839, 7.174], [1.266, 7.563, 7.557], [9.094, 0.612, 10.392], [9.539, 5.99, 7.162], [3.376, 6.123, 7.782], [0.497, 7.212, 11.909], [9.427, 3.184, 15.872], [9.103, 8.836, 6.304], [5.671, 9.158, 11.404], [0.49, 1.523, 9.209], [10.342, 3.314, 7.203], [9.262, 4.048, 14.407], [8.182, 4.39, 10.556], [9.23, 7.217, 6.118], [2.871, 1.823, 11.467], [6.506, 6.303, 12.198], [4.446, 5.138, 9.991], [9.199, 4.508, 9.308], [0.199, 0.846, 10.665], [4.172, 0.146, 9.16], [2.084, 7.103, 11.54], [8.057, 2.423, 16.146], [7.568, 8.062, 18.564], [9.118, 8.466, 10.485], [10.094, 8.606, 11.784], [7.96, 9.428, 8.398], [1.224, 1.837, 11.478], [5.921, 7.55, 11.385], [6.523, 4.466, 5.907], [3.907, 4.44, 5.77], [3.986, 0.092, 6.015], [8.273, 9.756, 9.978], [1.427, 7.761, 5.941], [8.323, 10.082, 6.972], [5.218, 5.25, 12.413], [2.629, 5.639, 11.927], [5.176, 6.732, 6.007], [1.083, 5.178, 8.594], [6.45, 5.825, 8.125], [5.37, 0.556, 8.154], [7.653, 1.418, 20.594], [1.372, 9.221, 17.265], [7.619, 4.333, 22.989], [4.292, 5.996, 19.203], [5.902, 9.563, 19.187], [9.39, 5.57, 21.122], [7.62, 8.114, 24.368], [0.624, 6.867, 22.786], [4.119, 4.339, 22.998], [5.87, 5.45, 23.272], [4.118, 8.117, 24.373], [2.016, 8.402, 20.585], [5.87, 0.206, 23.28], [0.619, 4.338, 22.998], [9.369, 1.568, 24.76], [0.948, 3.526, 19.535], [2.368, 1.573, 24.768], [4.119, 2.869, 24.392], [5.87, 1.57, 24.758], [0.497, 7.179, 20.748], [7.677, 6.967, 20.625], [4.346, 2.976, 15.39], [2.37, 9.265, 24.804], [2.369, 4.018, 24.811], [3.741, 3.59, 19.981], [0.268, 2.266, 15.764], [9.366, 4.013, 24.81], [0.622, 9.592, 22.988], [4.112, 1.62, 22.805], [5.838, 0.341, 21.139], [2.368, 6.823, 24.751], [3.61, 8.763, 15.422], [7.618, 1.615, 22.803], [6.043, 8.171, 20.69], [0.546, 6.03, 19.059], [5.888, 5.666, 21.201], [9.283, 8.124, 20.651], [5.673, 4.488, 19.542], [9.28, 8.56, 13.16], [4.107, 6.868, 22.787], [3.398, 9.647, 13.541], [0.621, 8.115, 24.373], [5.871, 9.261, 24.8], [2.369, 0.211, 23.285], [7.619, 9.588, 22.982], [4.051, 8.83, 19.433], [0.268, 7.512, 15.33], [4.118, 9.592, 22.988], [4.304, 1.803, 20.677], [0.619, 2.868, 24.392], [1.173, 2.511, 17.493], [9.37, 6.818, 24.74], [0.408, 1.805, 20.644], [9.369, 5.449, 23.272], [2.369, 5.455, 23.277], [4.0, 7.319, 20.712], [1.502, 10.001, 14.416], [5.872, 4.015, 24.81], [5.588, 0.781, 16.305], [2.365, 0.921, 20.966], [5.868, 6.821, 24.738], [0.621, 1.62, 22.805], [7.619, 2.866, 24.388], [2.38, 5.844, 21.083], [9.428, 0.525, 21.187], [9.368, 9.258, 24.798], [9.076, 2.856, 20.15], [9.534, 4.595, 19.24], [9.371, 0.205, 23.281], [7.59, 5.366, 19.163], [7.618, 6.862, 22.784], [2.435, 5.037, 19.046], [4.46, 0.815, 18.926], [5.799, 6.165, 16.497], [7.355, 0.418, 18.969], [0.54, 9.233, 15.708], [2.586, 3.887, 17.445], [2.391, 10.074, 19.013], [9.187, 6.58, 14.124], [4.493, 2.039, 16.879], [5.456, 3.266, 17.833], [7.685, 0.56, 15.173], [7.15, 7.511, 16.876], [6.153, 2.856, 20.596], [8.397, 6.374, 16.268], [5.35, 8.344, 17.362], [9.546, 10.124, 15.97], [5.32, 9.557, 12.926], [4.05, 7.247, 16.305], [0.658, 1.031, 18.834], [7.349, 8.781, 15.69], [8.814, 3.465, 11.732], [6.967, 9.939, 10.88], [2.769, 6.734, 17.378], [2.873, 8.226, 12.353], [5.626, 4.691, 14.696], [9.878, 3.972, 17.285], [2.788, 1.274, 17.059]]}, "structure_after_r2SCAN": {"cell_angstrom": [10.5, 10.5, 30.0], "elements": "O O Si Si Si Si O Si O O O Si O O O O O O O O Si Si Si Si O O O O O O O Si O O O O O O Si O Si O O O Si Si Si Si O O Si Si Si O O O Si O O O O O O Si Si Si O O O O O O Hf O O O Hf O Hf O O Hf Hf O Hf O O O O Hf O Hf Hf O O O O O O O O O O O O O O O O Hf O O Hf Hf O Hf O O O O Hf Hf Hf O Hf Hf Hf Hf O O O O O O Hf O O O O Hf Hf O O Hf O O O W O Ho Ho W O Ho W O O O O O W O O O O O O Ho O O", "tags": "01000011111001110101001001000010001001101101101111101111101100010011000011211122222122212221112211222121211111121222211212121221121122211211212111111111111111111111111111", "positions_angstrom": [[1.488, 1.186, 6.989], [3.519, 1.371, 10.011], [5.208, 3.607, 6.333], [2.001, 6.512, 8.554], [0.108, 1.765, 7.683], [2.524, 10.424, 6.763], [8.965, 1.476, 13.304], [8.562, 3.008, 13.127], [3.522, 3.33, 11.686], [3.371, 0.959, 12.652], [7.062, 3.316, 13.56], [10.142, 4.735, 7.983], [2.964, 9.984, 8.281], [0.671, 9.902, 11.305], [4.635, 9.524, 10.245], [7.834, 5.798, 11.251], [0.076, 7.246, 5.189], [4.316, 6.225, 14.814], [6.92, 10.474, 6.201], [7.212, 6.329, 13.681], [5.449, 0.636, 6.535], [6.545, 5.991, 6.474], [4.029, 4.82, 11.522], [3.738, 6.014, 6.198], [5.057, 3.62, 7.949], [6.74, 3.879, 9.928], [7.717, 6.801, 5.718], [5.443, 2.107, 5.856], [2.614, 6.814, 5.365], [1.752, 9.341, 5.831], [2.274, 7.234, 9.946], [5.653, 4.68, 9.012], [9.348, 0.839, 7.174], [1.266, 7.563, 7.557], [9.136, 0.579, 10.388], [9.539, 5.99, 7.162], [3.376, 6.123, 7.782], [0.579, 7.224, 11.933], [9.786, 3.156, 15.589], [9.103, 8.836, 6.304], [5.722, 9.127, 11.389], [0.49, 1.569, 9.213], [10.342, 3.314, 7.203], [9.51, 4.04, 14.173], [8.174, 4.39, 10.486], [9.23, 7.217, 6.118], [2.885, 1.868, 11.438], [6.584, 6.26, 12.198], [4.497, 5.194, 10.017], [9.169, 4.513, 9.247], [0.232, 0.873, 10.661], [4.172, 0.146, 9.16], [2.175, 7.139, 11.548], [8.487, 2.313, 15.928], [8.01, 8.253, 18.209], [9.263, 8.44, 10.392], [10.196, 8.636, 11.711], [7.96, 9.428, 8.398], [1.243, 1.872, 11.476], [5.898, 7.51, 11.465], [6.523, 4.466, 5.907], [3.907, 4.44, 5.77], [3.986, 0.092, 6.015], [8.347, 9.713, 9.956], [1.427, 7.761, 5.941], [8.323, 10.082, 6.972], [5.36, 5.148, 12.434], [2.787, 5.728, 12.002], [5.176, 6.732, 6.007], [1.083, 5.178, 8.594], [6.45, 5.825, 8.125], [5.37, 0.556, 8.154], [8.107, 1.624, 20.18], [1.568, 9.164, 17.232], [8.074, 4.552, 22.576], [4.72, 6.235, 18.824], [6.372, 9.742, 18.816], [9.821, 5.771, 20.719], [8.075, 8.333, 23.955], [1.079, 7.086, 22.374], [4.574, 4.558, 22.586], [6.325, 5.668, 22.859], [4.572, 8.336, 23.961], [2.452, 8.587, 20.196], [6.325, 0.424, 22.868], [1.074, 4.557, 22.585], [9.824, 1.787, 24.348], [1.387, 3.716, 19.16], [2.823, 1.792, 24.355], [4.574, 3.088, 23.979], [6.324, 1.789, 24.345], [0.921, 7.375, 20.329], [8.119, 7.159, 20.227], [4.561, 2.887, 15.016], [2.824, 9.484, 24.392], [2.824, 4.236, 24.398], [4.219, 3.809, 19.554], [0.67, 2.32, 15.424], [9.821, 4.232, 24.397], [1.077, 9.811, 22.575], [4.567, 1.838, 22.392], [6.289, 0.569, 20.735], [2.823, 7.041, 24.339], [3.865, 8.848, 15.341], [8.073, 1.834, 22.39], [6.48, 8.353, 20.316], [0.944, 6.195, 18.665], [6.375, 5.815, 20.769], [9.719, 8.324, 20.28], [6.117, 4.717, 19.059], [9.351, 8.62, 13.066], [4.562, 7.087, 22.375], [3.507, 9.731, 13.482], [1.076, 8.334, 23.96], [6.326, 9.48, 24.387], [2.824, 0.43, 22.873], [8.074, 9.807, 22.569], [4.495, 9.172, 19.174], [0.545, 7.503, 15.104], [4.573, 9.811, 22.576], [4.769, 2.033, 20.272], [1.074, 3.087, 23.98], [1.594, 2.653, 17.123], [9.826, 7.037, 24.327], [0.843, 2.019, 20.258], [9.824, 5.668, 22.859], [2.824, 5.674, 22.864], [4.408, 7.561, 20.324], [1.668, 10.074, 14.437], [6.327, 4.234, 24.398], [5.974, 0.818, 15.989], [2.826, 1.132, 20.554], [6.322, 7.04, 24.326], [1.076, 1.839, 22.393], [8.074, 3.085, 23.976], [2.808, 6.038, 20.682], [9.872, 0.731, 20.79], [9.823, 9.477, 24.385], [9.522, 3.063, 19.789], [9.959, 4.778, 18.843], [9.826, 0.424, 22.868], [8.037, 5.581, 18.719], [8.073, 7.08, 22.372], [2.848, 5.216, 18.664], [4.917, 1.099, 18.506], [6.17, 6.208, 16.434], [7.804, 0.599, 18.579], [0.746, 9.184, 15.666], [3.006, 4.026, 17.077], [2.795, 10.294, 18.649], [9.435, 6.595, 13.897], [4.873, 2.078, 16.555], [5.865, 3.497, 17.234], [8.008, 0.497, 14.916], [7.534, 7.53, 16.6], [6.617, 3.065, 20.068], [8.805, 6.413, 16.03], [5.741, 8.459, 17.134], [9.711, 10.014, 15.908], [5.413, 9.611, 12.893], [4.413, 7.355, 16.177], [1.058, 1.213, 18.477], [7.557, 8.707, 15.314], [8.89, 3.469, 11.594], [7.067, 9.819, 10.89], [3.042, 6.866, 17.155], [2.923, 8.321, 12.311], [5.918, 4.619, 14.747], [10.25, 4.019, 16.946], [3.144, 1.317, 16.762]]}, "notes_on_the_results": {"known_limit": "Where our DFT code holds a lanthanide's 4f shell in the core, it uses pslibrary's PAW files with an added f projector. That projector was set by agreement with VASP, so a repeat in VASP isn't wholly independent. "}, "run_times": ["melt and quench of 2 cells with the learned potential PET-MAD, 64 runs (170 atoms): 2,266 to 6,085 s each on 4 vCPUs (AMD EPYC, Intel Xeon).", "r²SCAN relaxation in our DFT code, 127 runs (170 atoms): 151 to 2,371 s each on 16 vCPUs (AMD EPYC, Intel Xeon).", "HSE06 single point in our DFT code, 4 runs (170 atoms): 523 to 592 s each on 16 vCPUs (AMD EPYC)."]}